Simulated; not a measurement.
{"formula": "Cu10Zn2Sb4S13", "space_group": "I-42m", "property": "relaxed structure and formation energy", "method": {"name": "r²SCAN", "program": "dft", "known_error": "On compounds other than oxides and halides in our tests, it missed measured formation enthalpies by 0.06 eV per atom and volumes by 1.6% on average. Its competing phases and elements may have used any of our builds. Put on one zero, their energies agreed within 0.13 meV per atom in nine of ten, but about one magnetic run in fifty ended in another state."}, "notes": ["A learned potential took the relaxation's first steps, and DFT finished it. No distortion of lower symmetry was looked for, except any that an order of spins or orbitals brings, so the crystal may be unstable against one.", "The values with spin–orbit coupling rest on a further run, with no atom moved. All the others leave it out.", "The hull is built from a list of measured and predicted phases of these elements, in the same method. Most of those were relaxed by a learned potential and then loosely by DFT, which in a few left the potential's cell as it was.", "In our tests the cohesive energies of 22 transition metals missed by 0.4 eV per atom on average, and a compound carries its elements' errors in proportion.", "A label such as Cu1 counts that element's sites, in the structure's order.", "Our list of phases has no other structure of this formula, so none was compared.", "The relaxed crystal is itself among the listed phases, one from the Materials Project.", "r²SCAN puts Cu's and Ag's filled d levels too high, so such a compound's gap is typically 0.6 to 1.1 eV too narrow, and can close."], "structure": {"cell": {"a": 10.347, "c": 10.43}, "sites": [["Cu", "4d", 0, 0.5, 0.25], ["Cu", "8f", 0.2224, 0, 0], ["Cu", "8g", 0.2554, 0, 0.5], ["Zn", "4e", 0, 0, 0.2279], ["Sb", "8i", 0.2301, 0.2301, 0.2373], ["S", "2a", 0, 0, 0], ["S", "8i", 0.119, 0.119, 0.6301], ["S", "16j", 0.1134, 0.364, 0.8843]], "relaxed_in": "r²SCAN", "before_relaxation": {"source": "a calculated one from the Materials Project", "space_group": "I-42m", "cell": {"a": 10.399, "c": 10.515}, "sites": [["Cu", "4d", 0, 0.5, 0.25], ["Cu", "8f", 0.2239, 0, 0], ["Cu", "8g", 0.2534, 0, 0.5], ["Zn", "4e", 0, 0, 0.2261], ["Sb", "8i", 0.2305, 0.2305, 0.2363], ["S", "2a", 0, 0, 0], ["S", "8i", 0.1178, 0.1178, 0.6301], ["S", "16j", 0.1137, 0.365, 0.8846]]}}, "values": {"formation_energy_eV_per_atom": -0.352, "energy_above_hull_meV_per_atom": 57, "cohesive_energy_eV_per_atom": 3.47, "band_gap_eV": 0.72, "gap_is_direct": false, "least_direct_gap_eV": 0.87, "density_g_per_cm3": 4.97, "volume_Å3_per_atom": 19.25, "magnetic_order": "none", "formation_energy_with_spin_orbit_eV_per_atom": -0.35, "band_gap_with_spin_orbit_eV": 0.68, "least_direct_gap_with_spin_orbit_eV": 0.83, "dimensions_of_bonding": 3, "is_polar": false, "nearest_neighbours_Å": {"Cu–S": 2.23, "Zn–S": 2.29, "Sb–S": 2.43}, "neighbours": {"Cu1 and Cu3": "4 S at 2.30 to 2.31 Å [CuS₄ tetrahedron, angles 105 to 112°]", "Cu2": "3 S (2 at 2.23 and 1 at 2.30 Å) [distorted CuS₃ trigonal plane]", "Zn": "3 S (2 at 2.29 and 1 at 2.38 Å) [distorted ZnS₃ trigonal plane]", "Sb": "3 S (2 at 2.43 and 1 at 2.48 Å) [SbS₃ trigonal pyramid]", "S1": "4 Cu at 2.30 Å and 2 Zn at 2.38 Å", "S2": "1 Zn at 2.29 Å, 2 Cu at 2.31 Å and 1 Sb at 2.48 Å", "S3": "3 Cu (1 at 2.23, 1 at 2.30 and 1 at 2.31 Å) and 1 Sb at 2.43 Å"}, "shortest_distances_of_other_pairs_Å": {"Cu–Cu": 3.25, "Cu–Zn": 3.31, "Zn–Sb": 3.37, "Cu–Sb": 3.44}, "lowest_mixture_of_other_formulas": [{"formula": "Cu9Sb4S12", "space_group": "R3", "share_of_atoms": 0.79, "formation_energy_eV_per_atom": -0.347, "structure_is_by_analogy": true}, {"formula": "ZnS", "space_group": "F-43m", "share_of_atoms": 0.138, "formation_energy_eV_per_atom": -0.982, "structure_is_from": "the Materials Project"}, {"formula": "Cu", "share_of_atoms": 0.06}, {"formula": "Sb", "share_of_atoms": 0.011}], "energy_above_that_mixture_meV_per_atom": 57}, "notes_on_the_results": {"notes": ["Through its 4 S, Cu1 shares corners with 8 Cu (Cu–S–Cu 104 to 117°) and 4 Sb. Through its 3 S, Cu2 shares corners with 7 Cu (Cu–S–Cu 90 to 180°), 2 Zn and 2 Sb. Through its 4 S, Cu3 shares corners with 6 Cu (Cu–S–Cu 104 to 115°), 2 Zn and 4 Sb. Through its 3 S, Zn shares corners with 8 Cu, 1 Zn (Zn–S–Zn 180°) and 2 Sb. Through its 3 S, Sb shares corners with 8 Cu and 1 Zn.", "The formation energy is relative to fcc Cu, hcp Zn, rhombohedral Sb and orthorhombic S₈.", "No moments survive from a start with parallel spins.", "The band gap is indirect, from Γ to a point near k = (0, 0, 0.7). The least direct gap lies at a point near k = (0, 0, 0.61). Here k is in the reciprocal axes of the conventional cell."]}, "run_times": {"relaxation_and_ground_state": ["The learned potential PET-MAD, first guess at the structure, which DFT may not use (29 atoms): 11 s on 4 vCPUs (Intel Xeon).", "r²SCAN single point, 3 runs (29 atoms): from 29 s (3×3×3 k-mesh) to 1.7 min (128 k-points) on 4 vCPUs (Intel Xeon 6975P-C), summing to 3.4 min.", "r²SCAN single point (29 atoms, 72 k-points): 36 s on 16 vCPUs (Intel Xeon).", "r²SCAN relaxation (29 atoms, 32 k-points, 5 steps): 2.0 min on 4 vCPUs (Intel Xeon Platinum 8175M).", "r²SCAN single point with band energies, 4 runs (29 atoms, 45 k-points): from 60 s (bands at 10 k-points) to 6.0 min (bands at 34 k-points) on 4 vCPUs, summing to 9.4 min.", "r²SCAN+SOC single point with band energies (29 atoms, 3×3×3 k-mesh, bands at 11 k-points): 96 s on 16 vCPUs (Intel Xeon).", "Together these used 95 vCPU-minutes."]}}